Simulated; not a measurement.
{"formula": "Ba4NiAu", "space_group": "C2/c", "property": "relaxed structure and formation energy", "method": {"name": "r²SCAN", "program": "dft", "known_error": "On alloys and other crystals with few anions or none in our tests, it missed measured formation enthalpies by 0.05 eV per atom and volumes by 1.5% on average. Its competing phases and elements may have used any of our builds. Put on one zero, their energies agreed within 0.13 meV per atom in nine of ten, but about one magnetic run in fifty ended in another state."}, "notes": ["A learned potential took the relaxation's first steps, and DFT finished it. No distortion of lower symmetry was looked for, except any that an order of spins or orbitals brings, so the crystal may be unstable against one.", "The values with spin–orbit coupling rest on a further run, with no atom moved. All the others leave it out.", "The hull is built from a list of measured and predicted phases of these elements, in the same method. Most of those were relaxed by a learned potential and then loosely by DFT, which in a few left the potential's cell as it was.", "In our tests the cohesive energies of 22 transition metals missed by 0.4 eV per atom on average, and a compound carries its elements' errors in proportion.", "The states at the Fermi level are averaged over about 0.1 eV.", "A label such as Ba1 counts that element's sites, in the structure's order.", "The formation energy is relative to bcc Ba, ferromagnetic fcc Ni and fcc Au.", "Our list of phases has no other structure of this formula, so none was compared."], "caution": "Some of these results are doubtful; see the notes after them.", "values": {"formation_energy_eV_per_atom": -0.207, "energy_above_hull_meV_per_atom": 88, "cohesive_energy_eV_per_atom": 2.91, "band_gap_eV": 0.0, "states_at_fermi_level_per_eV_per_atom": 0.85, "unenhanced_sommerfeld_coefficient_mJ_per_K2_per_mol_of_atoms": 2.0, "density_g_per_cm3": 5.49, "volume_Å3_per_atom": 40.58, "magnetic_order": "none", "formation_energy_with_spin_orbit_eV_per_atom": -0.209, "band_gap_with_spin_orbit_eV": 0.0, "states_at_fermi_level_with_spin_orbit_per_eV_per_atom": 0.85, "dimensions_of_bonding": 3, "is_polar": false, "nearest_neighbours_Å": {"Ba–Ni": 2.9, "Ba–Au": 3.35}, "neighbours": {"Ba1": "1 Ni at 2.90 Å, 2 Au at 3.35 and 3.54 Å and 5 Ba at 3.98 to 4.09 Å", "Ba2": "2 Ni at 3.13 and 3.32 Å, 2 Au at 3.45 and 3.50 Å and 6 Ba at 3.98 to 4.12 Å", "Ni": "6 Ba (2 at 2.90, 2 at 3.13 and 2 at 3.32 Å)", "Au": "8 Ba at 3.35 to 3.54 Å"}, "lowest_mixture_of_other_formulas": [{"formula": "Ba3Au", "space_group": "P6_322", "share_of_atoms": 0.667, "formation_energy_eV_per_atom": -0.436, "structure_is_from": "our own calculations"}, {"formula": "Ba2Ni3", "space_group": "P-3m1", "share_of_atoms": 0.278, "formation_energy_eV_per_atom": -0.018, "structure_is_from": "OQMD"}, {"formula": "Ba", "share_of_atoms": 0.056}], "energy_above_that_mixture_meV_per_atom": 88}, "structure": {"cell": {"a": 10.016, "b": 15.869, "c": 7.815, "beta": 128.36}, "sites": [["Ba", "8f", 0.1721, 0.2249, 0.1754], ["Ba", "8f", 0.2547, 0.4767, 0.246], ["Ni", "4e", 0, 0.1009, 0.25], ["Au", "4e", 0, 0.6261, 0.25]], "relaxed_in": "r²SCAN", "before_relaxation": {"source": "a calculated one from the Alexandria database", "space_group": "C2/c", "cell": {"a": 10.132, "b": 16.517, "c": 7.794, "beta": 127.45}, "sites": [["Ba", "8f", 0.153, 0.2056, 0.1482], ["Ba", "8f", 0.2459, 0.461, 0.2613], ["Ni", "4e", 0, 0.0727, 0.25], ["Au", "4e", 0, 0.6271, 0.25]]}}, "notes_on_the_results": {"notes": ["The crystal's relaxation moved far from the starting structure.", "No lower state came from starting with parallel spins."]}, "run_times": {"relaxation_and_ground_state": ["The learned potential PET-OMat, first guess at the structure, which DFT may not use (12 atoms): 7 s on 4 vCPUs (Intel Xeon).", "r²SCAN single point, 2 runs (12 atoms): 18 s (75 k-points, light settings) and 50 s (3×3×3 k-mesh, spin-polarised) on 4 vCPUs (AMD EPYC).", "r²SCAN single point, 2 runs (12 atoms, 75 k-points, spin-polarised, light settings): 20 to 23 s each on 16 vCPUs (AMD EPYC).", "r²SCAN relaxation, 2 runs (12 atoms): 36 s (72 k-points, 11 steps) and 37 s (192 k-points, 5 steps) on 16 vCPUs (AMD EPYC).", "r²SCAN single point with band energies (12 atoms, 90 k-points, bands at 174 k-points): 31 s on 16 vCPUs (AMD EPYC).", "r²SCAN single point with density of states (12 atoms, 45 k-points, 360-point k-mesh for the density of states): 11 s on 16 vCPUs (AMD EPYC).", "r²SCAN+SOC single point with density of states (12 atoms, 45 k-points, 360-point k-mesh for the density of states): 56 s on 16 vCPUs (AMD EPYC).", "Together these used 62 vCPU-minutes."]}}